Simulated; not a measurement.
{"material": "amorphous Si₀.₈Hf₀.₂O₂ on InGaAs₂", "family": "amorphous insulators on silicon, germanium and other cubic channels", "design": {"channel": "InGaAs2", "host": "Si", "guest": "Hf", "share": 0.2, "nitrogen": 0}, "what": "one periodic stack of amorphous Si₀.₈Hf₀.₂O₂ and InGaAs₂(001), with two interfaces", "formula": "Ga24Hf10In24As40O112Si40", "method": "A stack is periodic, with two abrupt interfaces on InGaAs₂(001), and has no native oxide, interlayer, hydrogen or fixed charge. Both of the channel's faces end in Ga and In. The insulator has just enough extra anions to take the electrons of the faces' cut bonds. The channel is an unstrained, ordered cell of eight atoms, and not a random alloy. The insulator was melted and quenched between the faces by the learned potential PET-MAD, with every mass set to 25 u, under restraints that keep the channel whole, its back bonds free of anions, the anions apart and the film unpolarised. Then r²SCAN relaxed it for up to about eight steps at one k-point, with the channel's inner planes held, and lined up the two sides by the potentials at their atoms. The insulator's edges are medians over 6 cells of the glass alone, which PET-MAD quenched and r²SCAN relaxed. They are from PBE0 with 1/ε∞ of exact exchange, in one snapshot of PET-MAD's zero-point and 300 K vibrations. The channel's edges are HSE06's at r²SCAN's lattice, with the valence edge raised as spin–orbit coupling raises r²SCAN's. The code is our DFT code, but for the channel's lattice and spin–orbit shift and the glass's ε∞, which are VASP's.", "check_against_measurements": {"summary": "This method failed its check, against internal photoemission from one group on 12 channels and photoemission from seven groups on silicon. Between channels, a change in the insulator's conduction edge over the channel's valence edge was 0.68 eV off (root mean square), where 0.5 was allowed and predicting no change gives 0.70. A change of insulator was 0.69 eV off for electrons, against 0.64, and 0.87 for holes, against 0.92. Without silica, both were about twice as far off as predicting no change. Against internal photoemission, the conduction edges of insulators other than silica lay 0.5 eV too low on silicon, on average, and 0.5 eV too high on germanium. Barriers for holes were 0.7 eV too high on average, and Al₂O₃'s and HfO₂'s on silicon 0.9 to 2.3 eV too high. Nine of the alloy channels weren't compared, SiGe among them. The channel's gap, which the barrier for electrons subtracts, is unchecked, as are the density, the permittivity and the bonds.", "properties": {}}, "caveats": ["The potential feels no long-range field, and it sets where the ions near the interface end up, and so the interface's dipole. Melting eight pairs again in r²SCAN moved their mean barriers by up to 0.7 eV, and the standard errors leave that out.", "A stack has a gap if r²SCAN gives it over 0.3 eV at its one k-point. The others are averaged in, and the mean is unsound if they are the majority.", "By our own rule, a cell is partly crystallised if its cations' strongest Bragg peak is over half a perfect crystal's. Glassy ones have 0.15 to 0.4 of it, and some lie between.", "The hybrid's gaps of these glasses can miss those of real films by about 2 eV either way. Silica's is 9.9 eV against a measured 8.9 (Afanas'ev and Stesmans, 2000)."], "this_stack": {"electron_barrier_ev": 4.64, "hole_barrier_ev": 3.797, "r2scan_gap_at_one_k_point_ev": 1.449}, "mean_of_all_stacks": {"electron_barrier_ev": 4.551, "hole_barrier_ev": 3.884, "percent_with_a_gap": 90.0}, "partly_crystallised": false, "strongest_bragg_peak_of_the_cations": 0.158, "mean_atom_of_the_channel_faces": {"bonds_to_insulator_anions": 1.875, "bonds_to_insulator_cations": 0.062, "bonds_along_the_face": 0.0, "share_with_under_four_bonds": 0.188}, "largest_force_left_ev_angstrom": 0.135, "quench_ps": 13.8, "structure_from_learned_potential": {"lattice_angstrom": [[11.782, 0.0, 0.0], [0.0, 11.782, 0.0], [0.0, 0.0, 33.549]], "sites_fractional": [["Ga", 0.9797, 0.9862, 0.4175], ["In", 0.2726, 0.2709, 0.4432], ["Ga", 0.98, 0.4833, 0.4288], ["In", 0.2817, 0.78, 0.4366], ["Ga", 0.4835, 0.9824, 0.4439], ["In", 0.7896, 0.2827, 0.442], ["Ga", 0.4947, 0.5026, 0.4351], ["In", 0.7859, 0.7846, 0.4486], ["As", 0.1277, 0.3754, 0.3955], ["As", 0.3904, 0.1299, 0.3984], ["As", 0.1288, 0.8754, 0.39], ["As", 0.3871, 0.6313, 0.3923], ["As", 0.6249, 0.3766, 0.3974], ["As", 0.8845, 0.1457, 0.3896], ["As", 0.6189, 0.8698, 0.4011], ["As", 0.8848, 0.6407, 0.3973], ["Ga", 0.0087, 0.2569, 0.3487], ["In", 0.2592, 0.0123, 0.3504], ["Ga", 0.0035, 0.7512, 0.3501], ["In", 0.2533, 0.5054, 0.3501], ["Ga", 0.5048, 0.252, 0.3527], ["In", 0.7446, 0.9988, 0.3533], ["Ga", 0.5084, 0.7534, 0.3518], ["In", 0.7529, 0.5066, 0.3523], ["As", 0.1151, 0.125, 0.3073], ["As", 0.385, 0.375, 0.3073], ["As", 0.1151, 0.625, 0.3073], ["As", 0.385, 0.875, 0.3073], ["As", 0.6151, 0.125, 0.3073], ["As", 0.885, 0.375, 0.3073], ["As", 0.6151, 0.625, 0.3073], ["As", 0.885, 0.875, 0.3073], ["Ga", 0.0, 0.0, 0.2634], ["In", 0.25, 0.25, 0.2634], ["Ga", 0.0, 0.5, 0.2634], ["In", 0.25, 0.75, 0.2634], ["Ga", 0.5, 0.0, 0.2634], ["In", 0.75, 0.25, 0.2634], ["Ga", 0.5, 0.5, 0.2634], ["In", 0.75, 0.75, 0.2634], ["As", 0.1151, 0.375, 0.2195], ["As", 0.385, 0.125, 0.2195], ["As", 0.1151, 0.875, 0.2195], ["As", 0.385, 0.625, 0.2195], ["As", 0.6151, 0.375, 0.2195], ["As", 0.885, 0.125, 0.2195], ["As", 0.6151, 0.875, 0.2195], ["As", 0.885, 0.625, 0.2195], ["Ga", 0.0, 0.25, 0.1756], ["In", 0.25, 0.0, 0.1756], ["Ga", 0.0, 0.75, 0.1756], ["In", 0.25, 0.5, 0.1756], ["Ga", 0.5, 0.25, 0.1756], ["In", 0.75, 0.0, 0.1756], ["Ga", 0.5, 0.75, 0.1756], ["In", 0.75, 0.5, 0.1756], ["As", 0.1151, 0.125, 0.1317], ["As", 0.385, 0.375, 0.1317], ["As", 0.1151, 0.625, 0.1317], ["As", 0.385, 0.875, 0.1317], ["As", 0.6151, 0.125, 0.1317], ["As", 0.885, 0.375, 0.1317], ["As", 0.6151, 0.625, 0.1317], ["As", 0.885, 0.875, 0.1317], ["Ga", 0.0009, 0.0, 0.0885], ["In", 0.2474, 0.2505, 0.0851], ["Ga", 0.0084, 0.501, 0.0864], ["In", 0.2521, 0.745, 0.0882], ["Ga", 0.4904, 0.0136, 0.0896], ["In", 0.7485, 0.2511, 0.0884], ["Ga", 0.5029, 0.4952, 0.0891], ["In", 0.758, 0.7435, 0.0885], ["As", 0.1429, 0.4004, 0.0424], ["As", 0.3842, 0.1274, 0.0363], ["As", 0.1211, 0.8742, 0.0437], ["As", 0.3878, 0.6139, 0.046], ["As", 0.6146, 0.3762, 0.0425], ["As", 0.9049, 0.1453, 0.0473], ["As", 0.6187, 0.8904, 0.0546], ["As", 0.8925, 0.6257, 0.0423], ["Ga", 0.0134, 0.2924, 0.003], ["In", 0.2887, 0.9506, 0.9998], ["Ga", 0.0447, 0.7191, 0.0021], ["In", 0.274, 0.5257, 0.9845], ["Ga", 0.4882, 0.2784, 0.9946], ["In", 0.7629, 0.0111, 0.0174], ["Ga", 0.5193, 0.7471, 0.0184], ["In", 0.7827, 0.4704, 0.0032], ["O", 0.3397, 0.0967, 0.7452], ["O", 0.734, 0.7466, 0.8555], ["O", 0.6726, 0.8466, 0.6888], ["O", 0.5104, 0.4286, 0.6875], ["O", 0.6244, 0.7735, 0.6148], ["O", 0.5092, 0.9012, 0.8243], ["O", 0.0778, 0.0393, 0.6728], ["O", 0.2845, 0.0571, 0.5378], ["O", 0.7319, 0.9581, 0.8336], ["O", 0.1801, 0.6784, 0.4692], ["O", 0.0038, 0.3909, 0.5609], ["Si", 0.716, 0.4468, 0.9005], ["Si", 0.3154, 0.5775, 0.762], ["O", 0.8604, 0.5976, 0.7217], ["O", 0.4129, 0.3833, 0.4645], ["Hf", 0.2734, 0.2129, 0.851], ["Si", 0.9922, 0.1492, 0.815], ["Hf", 0.0435, 0.2052, 0.6782], ["Si", 0.1058, 0.4579, 0.8503], ["Si", 0.8132, 0.109, 0.5358], ["Si", 0.7402, 0.3774, 0.638], ["O", 0.3017, 0.0523, 0.8361], ["Si", 0.9212, 0.7024, 0.6061], ["Si", 0.0871, 0.1537, 0.9309], ["O", 0.4275, 0.25, 0.6276], ["Si", 0.3939, 0.0079, 0.713], ["O", 0.21, 0.9507, 0.611], ["Si", 0.4814, 0.3269, 0.9183], ["O", 0.849, 0.9785, 0.536], ["Si", 0.1071, 0.8895, 0.9272], ["Si", 0.1129, 0.615, 0.6432], ["O", 0.4121, 0.9217, 0.8988], ["O", 0.4118, 0.2795, 0.8803], ["O", 0.3869, 0.5158, 0.8707], ["O", 0.1131, 0.2061, 0.9741], ["O", 0.7659, 0.5306, 0.8672], ["O", 0.3808, 0.6345, 0.7245], ["Hf", 0.1596, 0.3541, 0.7741], ["O", 0.2354, 0.6657, 0.7865], ["O", 0.842, 0.901, 0.8993], ["Si", 0.5655, 0.7933, 0.5719], ["O", 0.4124, 0.2381, 0.5259], ["O", 0.928, 0.1146, 0.7746], ["O", 0.6396, 0.9062, 0.7641], ["O", 0.5198, 0.2366, 0.7471], ["O", 0.2494, 0.3783, 0.6434], ["O", 0.8616, 0.8068, 0.5837], ["Si", 0.8072, 0.8615, 0.8543], ["O", 0.4908, 0.4536, 0.5348], ["O", 0.1329, 0.5351, 0.6044], ["O", 0.2932, 0.9664, 0.6805], ["O", 0.2312, 0.6339, 0.6665], ["O", 0.5597, 0.0648, 0.4815], ["Hf", 0.4033, 0.7792, 0.9276], ["O", 0.894, 0.1959, 0.7021], ["O", 0.0248, 0.5484, 0.6728], ["O", 0.6108, 0.6359, 0.6765], ["O", 0.3216, 0.2788, 0.788], ["O", 0.428, 0.5556, 0.6387], ["Si", 0.4769, 0.3444, 0.5066], ["O", 0.2284, 0.8611, 0.9475], ["O", 0.736, 0.2156, 0.7589], ["O", 0.5812, 0.4094, 0.8944], ["O", 0.9406, 0.6009, 0.5738], ["O", 0.6751, 0.2723, 0.6591], ["O", 0.5602, 0.7075, 0.9245], ["O", 0.3123, 0.6239, 0.932], ["O", 0.0623, 0.4654, 0.8044], ["O", 0.7985, 0.3393, 0.9009], ["Hf", 0.5005, 0.4588, 0.8316], ["O", 0.0029, 0.8051, 0.946], ["Si", 0.05, 0.5192, 0.5664], ["Si", 0.729, 0.6243, 0.8335], ["O", 0.828, 0.4392, 0.6687], ["Si", 0.9218, 0.2982, 0.8839], ["Si", 0.9334, 0.2956, 0.5855], ["O", 0.4591, 0.7985, 0.6626], ["O", 0.2482, 0.2529, 0.5762], ["O", 0.2059, 0.2349, 0.4971], ["O", 0.3756, 0.8956, 0.4666], ["O", 0.4216, 0.8296, 0.985], ["O", 0.0066, 0.4068, 0.8793], ["Si", 0.479, 0.587, 0.5204], ["O", 0.0466, 0.7287, 0.6264], ["O", 0.1136, 0.2098, 0.8081], ["O", 0.9287, 0.8373, 0.8328], ["O", 0.4084, 0.3857, 0.9572], ["O", 0.6617, 0.8649, 0.5482], ["Hf", 0.333, 0.4754, 0.6805], ["O", 0.2081, 0.7753, 0.5405], ["O", 0.9681, 0.2057, 0.9152], ["O", 0.8893, 0.3538, 0.9817], ["Hf", 0.3576, 0.9013, 0.845], ["O", 0.8353, 0.9093, 0.9786], ["O", 0.1042, 0.2887, 0.7251], ["Si", 0.1372, 0.7546, 0.7699], ["Si", 0.6339, 0.1543, 0.5043], ["O", 0.8089, 0.3411, 0.5984], ["O", 0.8464, 0.6544, 0.6435], ["O", 0.8952, 0.4045, 0.4621], ["Si", 0.8798, 0.6838, 0.7581], ["O", 0.0128, 0.6982, 0.7692], ["Hf", 0.5182, 0.2457, 0.6769], ["Si", 0.6169, 0.9663, 0.8061], ["O", 0.9101, 0.2318, 0.8415], ["O", 0.4088, 0.8869, 0.7343], ["O", 0.5377, 0.5928, 0.4765], ["O", 0.817, 0.7617, 0.507], ["O", 0.3562, 0.2968, 0.7075], ["Hf", 0.2907, 0.9066, 0.5621], ["O", 0.1774, 0.7987, 0.7277], ["O", 0.5958, 0.3267, 0.8119], ["O", 0.402, 0.5097, 0.7894], ["Si", 0.8627, 0.8361, 0.9408], ["O", 0.8785, 0.9301, 0.4491], ["Si", 0.5914, 0.7666, 0.6615], ["Si", 0.2918, 0.2638, 0.6217], ["Si", 0.617, 0.222, 0.7825], ["Si", 0.0497, 0.9006, 0.838], ["O", 0.601, 0.2872, 0.4962], ["Si", 0.2914, 0.604, 0.8833], ["O", 0.1612, 0.5713, 0.8715], ["O", 0.829, 0.806, 0.7454], ["O", 0.0233, 0.034, 0.8394], ["O", 0.0694, 0.0167, 0.9377], ["O", 0.1865, 0.1766, 0.8991], ["O", 0.1143, 0.8687, 0.8797], ["O", 0.5508, 0.2364, 0.9462], ["O", 0.6441, 0.4698, 0.625], ["Si", 0.6679, 0.661, 0.949], ["O", 0.8133, 0.6289, 0.796], ["O", 0.1218, 0.6076, 0.9811], ["Si", 0.5531, 0.5268, 0.6549], ["O", 0.3444, 0.6136, 0.5187], ["O", 0.326, 0.7349, 0.87], ["O", 0.1398, 0.8558, 0.8048], ["O", 0.7904, 0.7196, 0.9402], ["O", 0.7067, 0.5222, 0.9427], ["Si", 0.7983, 0.8493, 0.5428], ["Si", 0.2821, 0.1935, 0.534], ["O", 0.0033, 0.2585, 0.6244], ["Si", 0.7321, 0.892, 0.7289], ["O", 0.5904, 0.1011, 0.8036], ["O", 0.2402, 0.4801, 0.7389], ["O", 0.4467, 0.8626, 0.5726], ["O", 0.4902, 0.0788, 0.6895], ["O", 0.5432, 0.6708, 0.5507], ["Si", 0.1984, 0.0242, 0.651], ["Hf", 0.3258, 0.7775, 0.6971], ["O", 0.1246, 0.5583, 0.5285], ["O", 0.2269, 0.161, 0.6464], ["O", 0.9075, 0.1885, 0.5554], ["O", 0.2122, 0.3735, 0.8445], ["Si", 0.8874, 0.5606, 0.6766], ["O", 0.6788, 0.1253, 0.5495], ["O", 0.7735, 0.1566, 0.4891], ["Si", 0.2132, 0.6572, 0.5149], ["Si", 0.3789, 0.2277, 0.7482], ["Si", 0.8349, 0.1361, 0.7393], ["O", 0.6015, 0.5874, 0.8233], ["O", 0.6375, 0.665, 0.9957], ["O", 0.7867, 0.0163, 0.7233]]}, "structure_after_r2scan": {"lattice_angstrom": [[11.782, 0.0, 0.0], [0.0, 11.782, 0.0], [0.0, 0.0, 33.549]], "sites_fractional": [["Ga", 0.9789, 0.9805, 0.4184], ["In", 0.2638, 0.262, 0.4419], ["Ga", 0.9799, 0.4824, 0.43], ["In", 0.2749, 0.7674, 0.4374], ["Ga", 0.4745, 0.9733, 0.4432], ["In", 0.7908, 0.2754, 0.4423], ["Ga", 0.4877, 0.4923, 0.4353], ["In", 0.7807, 0.7756, 0.4475], ["As", 0.1237, 0.3733, 0.3952], ["As", 0.3885, 0.126, 0.3982], ["As", 0.1273, 0.8702, 0.3906], ["As", 0.3869, 0.6265, 0.3922], ["As", 0.6232, 0.37, 0.3987], ["As", 0.8858, 0.1409, 0.39], ["As", 0.6148, 0.8648, 0.4011], ["As", 0.8846, 0.6366, 0.3966], ["Ga", 0.0071, 0.2557, 0.3488], ["In", 0.2565, 0.0091, 0.3509], ["Ga", 0.0018, 0.7498, 0.3499], ["In", 0.251, 0.5031, 0.3505], ["Ga", 0.5029, 0.2499, 0.3529], ["In", 0.7423, 0.996, 0.3542], ["Ga", 0.5063, 0.7514, 0.3517], ["In", 0.7496, 0.5026, 0.3531], ["As", 0.1151, 0.125, 0.3073], ["As", 0.385, 0.375, 0.3073], ["As", 0.1151, 0.625, 0.3073], ["As", 0.385, 0.875, 0.3073], ["As", 0.6151, 0.125, 0.3073], ["As", 0.885, 0.375, 0.3073], ["As", 0.6151, 0.625, 0.3073], ["As", 0.885, 0.875, 0.3073], ["Ga", 0.0, 0.0, 0.2634], ["In", 0.25, 0.25, 0.2634], ["Ga", 0.0, 0.5, 0.2634], ["In", 0.25, 0.75, 0.2634], ["Ga", 0.5, 0.0, 0.2634], ["In", 0.75, 0.25, 0.2634], ["Ga", 0.5, 0.5, 0.2634], ["In", 0.75, 0.75, 0.2634], ["As", 0.1151, 0.375, 0.2195], ["As", 0.385, 0.125, 0.2195], ["As", 0.1151, 0.875, 0.2195], ["As", 0.385, 0.625, 0.2195], ["As", 0.6151, 0.375, 0.2195], ["As", 0.885, 0.125, 0.2195], ["As", 0.6151, 0.875, 0.2195], ["As", 0.885, 0.625, 0.2195], ["Ga", 0.0, 0.25, 0.1756], ["In", 0.25, 0.0, 0.1756], ["Ga", 0.0, 0.75, 0.1756], ["In", 0.25, 0.5, 0.1756], ["Ga", 0.5, 0.25, 0.1756], ["In", 0.75, 0.0, 0.1756], ["Ga", 0.5, 0.75, 0.1756], ["In", 0.75, 0.5, 0.1756], ["As", 0.1151, 0.125, 0.1317], ["As", 0.385, 0.375, 0.1317], ["As", 0.1151, 0.625, 0.1317], ["As", 0.385, 0.875, 0.1317], ["As", 0.6151, 0.125, 0.1317], ["As", 0.885, 0.375, 0.1317], ["As", 0.6151, 0.625, 0.1317], ["As", 0.885, 0.875, 0.1317], ["Ga", 0.9997, 0.0002, 0.0885], ["In", 0.2482, 0.2483, 0.085], ["Ga", 0.0051, 0.501, 0.0864], ["In", 0.2487, 0.7467, 0.0877], ["Ga", 0.4901, 0.0116, 0.0891], ["In", 0.7465, 0.2509, 0.0878], ["Ga", 0.5009, 0.4956, 0.0883], ["In", 0.7531, 0.7475, 0.0883], ["As", 0.1344, 0.392, 0.042], ["As", 0.3763, 0.1177, 0.0358], ["As", 0.11, 0.8701, 0.0431], ["As", 0.3785, 0.6088, 0.0457], ["As", 0.6056, 0.3688, 0.0412], ["As", 0.8989, 0.1399, 0.0461], ["As", 0.612, 0.8873, 0.0518], ["As", 0.881, 0.6201, 0.0429], ["Ga", 0.0028, 0.2838, 0.0022], ["In", 0.2767, 0.9397, 0.9981], ["Ga", 0.0295, 0.7123, 0.0031], ["In", 0.2602, 0.5119, 0.9855], ["Ga", 0.4763, 0.2651, 0.994], ["In", 0.7565, 0.008, 0.014], ["Ga", 0.5095, 0.7412, 0.0174], ["In", 0.773, 0.4637, 0.0027], ["O", 0.3069, 0.0763, 0.742], ["O", 0.7102, 0.723, 0.8542], ["O", 0.6451, 0.8227, 0.6889], ["O", 0.4855, 0.4056, 0.6855], ["O", 0.6, 0.7662, 0.614], ["O", 0.4817, 0.878, 0.8233], ["O", 0.0487, 0.0178, 0.6686], ["O", 0.2644, 0.0444, 0.5338], ["O", 0.7053, 0.9342, 0.8326], ["O", 0.1665, 0.6588, 0.4654], ["O", 0.9823, 0.3773, 0.5599], ["Si", 0.6927, 0.427, 0.9001], ["Si", 0.2886, 0.5546, 0.7615], ["O", 0.8361, 0.5772, 0.7196], ["O", 0.4034, 0.3724, 0.4633], ["Hf", 0.2497, 0.1923, 0.85], ["Si", 0.9649, 0.1281, 0.8148], ["Hf", 0.0165, 0.1835, 0.6774], ["Si", 0.0813, 0.4364, 0.8504], ["Si", 0.7995, 0.0955, 0.5359], ["Si", 0.7116, 0.3563, 0.6352], ["O", 0.2783, 0.0324, 0.8351], ["Si", 0.896, 0.6852, 0.6053], ["Si", 0.0654, 0.1365, 0.9307], ["O", 0.4, 0.2314, 0.6264], ["Si", 0.3629, 0.9863, 0.7106], ["O", 0.1875, 0.9344, 0.6069], ["Si", 0.4602, 0.3075, 0.9177], ["O", 0.8314, 0.9641, 0.5353], ["Si", 0.0872, 0.8728, 0.9273], ["Si", 0.086, 0.5943, 0.642], ["O", 0.3883, 0.9019, 0.8979], ["O", 0.3882, 0.2601, 0.8801], ["O", 0.3621, 0.4956, 0.8702], ["O", 0.0983, 0.1963, 0.9721], ["O", 0.7428, 0.5072, 0.8659], ["O", 0.353, 0.6125, 0.7238], ["Hf", 0.1307, 0.3322, 0.7739], ["O", 0.2073, 0.6418, 0.7858], ["O", 0.8173, 0.8804, 0.8985], ["Si", 0.5443, 0.782, 0.5706], ["O", 0.3926, 0.2265, 0.5241], ["O", 0.8994, 0.0967, 0.7743], ["O", 0.6104, 0.8871, 0.7629], ["O", 0.4906, 0.2111, 0.7456], ["O", 0.2204, 0.3581, 0.6423], ["O", 0.8386, 0.792, 0.5836], ["Si", 0.7821, 0.8388, 0.8538], ["O", 0.4717, 0.4404, 0.535], ["O", 0.1122, 0.5223, 0.6019], ["O", 0.2629, 0.9439, 0.6779], ["O", 0.2021, 0.6118, 0.6666], ["O", 0.553, 0.056, 0.4799], ["Hf", 0.3812, 0.7607, 0.9275], ["O", 0.8669, 0.1727, 0.701], ["O", 0.9951, 0.5227, 0.669], ["O", 0.5847, 0.6137, 0.6722], ["O", 0.2931, 0.2564, 0.7862], ["O", 0.3979, 0.5316, 0.6375], ["Si", 0.4616, 0.3321, 0.5063], ["O", 0.2087, 0.8432, 0.9472], ["O", 0.7057, 0.1915, 0.7567], ["O", 0.5585, 0.3898, 0.8933], ["O", 0.9182, 0.5873, 0.5719], ["O", 0.648, 0.2485, 0.6554], ["O", 0.5385, 0.6879, 0.924], ["O", 0.2907, 0.6051, 0.9316], ["O", 0.0351, 0.4442, 0.8047], ["O", 0.7744, 0.3187, 0.9015], ["Hf", 0.4747, 0.437, 0.8309], ["O", 0.9831, 0.7886, 0.9454], ["Si", 0.0279, 0.5062, 0.5642], ["Si", 0.7045, 0.6006, 0.8324], ["O", 0.794, 0.4201, 0.6672], ["Si", 0.8975, 0.2763, 0.8846], ["Si", 0.9131, 0.2827, 0.5853], ["O", 0.4313, 0.7747, 0.6615], ["O", 0.2245, 0.2354, 0.5742], ["O", 0.1882, 0.2247, 0.4943], ["O", 0.3662, 0.8874, 0.4662], ["O", 0.4079, 0.8194, 0.9835], ["O", 0.9843, 0.3832, 0.8799], ["Si", 0.4588, 0.5731, 0.5207], ["O", 0.0198, 0.7099, 0.6269], ["O", 0.0864, 0.1882, 0.8077], ["O", 0.9042, 0.8138, 0.8327], ["O", 0.3923, 0.369, 0.9569], ["O", 0.6431, 0.8468, 0.5456], ["Hf", 0.3059, 0.4513, 0.6801], ["O", 0.1898, 0.7633, 0.5354], ["O", 0.943, 0.1835, 0.9161], ["O", 0.8844, 0.3539, 0.9797], ["Hf", 0.3311, 0.8805, 0.8447], ["O", 0.8139, 0.8883, 0.978], ["O", 0.0784, 0.2644, 0.7246], ["Si", 0.1105, 0.7324, 0.7695], ["Si", 0.6239, 0.1459, 0.5036], ["O", 0.7857, 0.3247, 0.5962], ["O", 0.8183, 0.6336, 0.6414], ["O", 0.89, 0.403, 0.4614], ["Si", 0.8532, 0.6602, 0.7572], ["O", 0.9859, 0.6766, 0.7681], ["Hf", 0.4926, 0.2227, 0.6751], ["Si", 0.5896, 0.944, 0.8056], ["O", 0.8844, 0.2099, 0.8422], ["O", 0.379, 0.8664, 0.7324], ["O", 0.5215, 0.5823, 0.4776], ["O", 0.8081, 0.7506, 0.506], ["O", 0.3299, 0.2768, 0.7057], ["Hf", 0.2707, 0.8945, 0.5581], ["O", 0.1514, 0.778, 0.7275], ["O", 0.5664, 0.3043, 0.8101], ["O", 0.3763, 0.488, 0.7886], ["Si", 0.8424, 0.8163, 0.94], ["O", 0.8713, 0.9218, 0.4466], ["Si", 0.5645, 0.7465, 0.66], ["Si", 0.2643, 0.2446, 0.6203], ["Si", 0.5878, 0.1984, 0.7811], ["Si", 0.0242, 0.879, 0.8378], ["O", 0.5867, 0.2775, 0.4971], ["Si", 0.2673, 0.5843, 0.8831], ["O", 0.1372, 0.5491, 0.8719], ["O", 0.799, 0.782, 0.7461], ["O", 0.9954, 0.0116, 0.8382], ["O", 0.051, 0.0, 0.9391], ["O", 0.1603, 0.1564, 0.8971], ["O", 0.0913, 0.8531, 0.8796], ["O", 0.5316, 0.2177, 0.9452], ["O", 0.6133, 0.4457, 0.6215], ["Si", 0.6479, 0.643, 0.9479], ["O", 0.788, 0.6019, 0.7946], ["O", 0.1107, 0.5994, 0.9858], ["Si", 0.5246, 0.5036, 0.6523], ["O", 0.3236, 0.596, 0.5171], ["O", 0.3007, 0.7148, 0.8694], ["O", 0.1139, 0.8326, 0.8046], ["O", 0.7718, 0.6987, 0.9386], ["O", 0.6841, 0.5038, 0.9419], ["Si", 0.7805, 0.835, 0.542], ["Si", 0.2622, 0.1812, 0.5316], ["O", 0.9797, 0.2493, 0.6252], ["Si", 0.7046, 0.869, 0.7288], ["O", 0.5631, 0.0789, 0.8033], ["O", 0.2139, 0.4566, 0.7386], ["O", 0.4268, 0.8537, 0.5696], ["O", 0.4596, 0.0569, 0.6869], ["O", 0.5187, 0.6573, 0.5518], ["Si", 0.1709, 0.0035, 0.6478], ["Hf", 0.2976, 0.7543, 0.6961], ["O", 0.1006, 0.5468, 0.5259], ["O", 0.2005, 0.1403, 0.6444], ["O", 0.8952, 0.1712, 0.5564], ["O", 0.1881, 0.3526, 0.8431], ["Si", 0.8584, 0.5393, 0.6744], ["O", 0.6653, 0.1137, 0.549], ["O", 0.7642, 0.1489, 0.4894], ["Si", 0.1935, 0.6415, 0.512], ["Si", 0.3497, 0.2057, 0.7462], ["Si", 0.8076, 0.1133, 0.7384], ["O", 0.5765, 0.5644, 0.8226], ["O", 0.6227, 0.6524, 0.9949], ["O", 0.7634, 0.9915, 0.7227]]}, "definitions": "The barrier for holes is the channel's valence edge less the insulator's, and that for electrons is the insulator's conduction edge less the channel's. By our own rule, the glass's valence edge passes over one filled level for every 20 anions, which in oxides usually puts it 0.2 to 0.7 eV under the highest, and with nitrogen can put it further. Its conduction edge passes over up to as many empty levels that are spread over fewer than ten atoms.", "run_times": ["r²SCAN and HSE06 on the channel's crystal in our DFT code (8 atoms): 279 s on 16 vCPUs (AMD EPYC).", "melt, quench and vibrations of the glass with PET-MAD, 6 runs (105 atoms): 878 to 936 s each on 4 vCPUs (Intel Xeon).", "r²SCAN relaxation of the glass in our DFT code, 6 runs (105 atoms): 92 to 231 s each on 16 vCPUs (AMD EPYC, Intel Xeon).", "levels of the glass in our DFT code, once with HSE06 and twice with dielectric-dependent PBE0, 6 runs (105 atoms): 227 to 608 s each on 16 vCPUs (AMD EPYC, Intel Xeon).", "melt and quench of the insulator on the channel with PET-MAD, 10 runs (250 atoms): 634 to 1,808 s each on 16 vCPUs (AMD EPYC, Intel Xeon).", "r²SCAN relaxation of the stack in our DFT code, 10 runs (250 atoms): 285 to 564 s each on 16 vCPUs (AMD EPYC, Intel Xeon)."]}